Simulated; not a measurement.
{"formula": "AuAsS", "space_group": "Pca2_1", "property": "infrared spectrum", "method": {"name": "r²SCAN+rVV10, from the harmonic vibrations at Γ and the Born charges, with the response to a field in r²SCAN", "program": "dft", "known_error": "In our tests of r²SCAN on 200 measured infrared and Raman lines of 41 crystals, half of the frequencies were within 1.6% and nine in ten within 7%, soft ones worst, but no intensity was compared with a measurement."}, "notes": ["By symmetry, the optical modes are 9A2, seen in Raman spectra alone; and 8A1 + 8B1 + 8B2, seen in both Raman and infrared spectra.", "Only a few kinds of bond are examined in naming a mode's motion, so it may also stretch others.", "The lines are at their harmonic, transverse frequencies. Stability away from Γ wasn't calculated. Intensities are areas, averaged over directions and for a mole of the formula as it's written. A relative one has the largest as 100, and is null where symmetry forbids the line. Brackets give the direction of the field that is absorbed. Only the main shares of the kinetic energy are given.", "The values leave out spin–orbit coupling."], "caution": "The crystal's structure or ground state is in some doubt; see the notes after the results.", "structure": {"cell": {"a": 7.948, "b": 5.825, "c": 5.666}, "sites": [["Au", "4a", 0.0016, 0.2494, 0], ["As", "4a", 0.0988, 0.1393, 0.4011], ["S", "4a", 0.0871, 0.6406, 0.1033]], "relaxed_in": "r²SCAN+rVV10", "starting_structure": "a calculated one from the Alexandria database"}, "values": {"infrared_active_lines": 24, "strongest_line_cm-1": 299, "its_intensity_km_per_mol": 127, "total_intensity_km_per_mol": 458, "highest_polar_longitudinal_frequency_cm-1": 367, "lines": [{"frequency_cm-1": 20, "symmetry": "B1 (∥ a)", "relative_intensity": 0, "raman_active": true, "kinetic_energy": "Au 67%, As 24%"}, {"frequency_cm-1": 26, "symmetry": "A2", "relative_intensity": null, "raman_active": true, "kinetic_energy": "Au 65%, As 25%"}, {"frequency_cm-1": 44, "symmetry": "B2 (∥ b)", "relative_intensity": 0, "raman_active": true, "kinetic_energy": "Au 85%"}, {"frequency_cm-1": 62, "symmetry": "A2", "relative_intensity": null, "raman_active": true, "kinetic_energy": "Au 97%"}, {"frequency_cm-1": 65, "symmetry": "A1 (∥ c)", "relative_intensity": 0, "raman_active": true, "kinetic_energy": "Au 96%"}, {"frequency_cm-1": 102, "symmetry": "B2 (∥ b)", "relative_intensity": 7, "raman_active": true, "kinetic_energy": "Au 74%, As 22%"}, {"frequency_cm-1": 103, "symmetry": "B1 (∥ a)", "relative_intensity": 0, "raman_active": true, "kinetic_energy": "Au 79%, As 17%"}, {"frequency_cm-1": 108, "symmetry": "A2", "relative_intensity": null, "raman_active": true, "kinetic_energy": "Au 80%, As 17%"}, {"frequency_cm-1": 108, "symmetry": "A1 (∥ c)", "relative_intensity": 5, "raman_active": true, "kinetic_energy": "Au 83%"}, {"frequency_cm-1": 116, "symmetry": "A2", "relative_intensity": null, "raman_active": true, "kinetic_energy": "As 62%, S 32%"}, {"frequency_cm-1": 119, "symmetry": "A1 (∥ c)", "relative_intensity": 8, "raman_active": true, "kinetic_energy": "As 64%, S 32%"}, {"frequency_cm-1": 125, "symmetry": "B1 (∥ a)", "relative_intensity": 1, "raman_active": true, "kinetic_energy": "As 51%, Au 30%, S 20%"}, {"frequency_cm-1": 139, "symmetry": "B2 (∥ b)", "relative_intensity": 2, "raman_active": true, "kinetic_energy": "As 59%, S 24%, Au 17%"}, {"frequency_cm-1": 188, "symmetry": "B2 (∥ b)", "relative_intensity": 5, "raman_active": true, "kinetic_energy": "As 70%, S 17%"}, {"frequency_cm-1": 189, "symmetry": "B1 (∥ a)", "relative_intensity": 3, "raman_active": true, "kinetic_energy": "As 67%, S 19%"}, {"frequency_cm-1": 191, "symmetry": "A1 (∥ c)", "relative_intensity": 12, "raman_active": true, "kinetic_energy": "As 78%"}, {"frequency_cm-1": 194, "symmetry": "A2", "relative_intensity": null, "raman_active": true, "kinetic_energy": "As 79%"}, {"frequency_cm-1": 224, "symmetry": "A2", "relative_intensity": null, "raman_active": true, "kinetic_energy": "As 80%, Au 16%"}, {"frequency_cm-1": 224, "symmetry": "A1 (∥ c)", "relative_intensity": 18, "raman_active": true, "kinetic_energy": "As 77%, Au 17%"}, {"frequency_cm-1": 235, "symmetry": "B2 (∥ b)", "relative_intensity": 0, "raman_active": true, "kinetic_energy": "As 76%, Au 21%"}, {"frequency_cm-1": 235, "symmetry": "B1 (∥ a)", "relative_intensity": 2, "raman_active": true, "kinetic_energy": "As 76%, Au 18%"}, {"frequency_cm-1": 237, "symmetry": "A1 (∥ c)", "relative_intensity": 2, "raman_active": true, "kinetic_energy": "S 71%"}, {"frequency_cm-1": 240, "symmetry": "A2", "relative_intensity": null, "raman_active": true, "kinetic_energy": "S 75%"}, {"frequency_cm-1": 242, "symmetry": "B1 (∥ a)", "relative_intensity": 7, "raman_active": true, "kinetic_energy": "S 60%, Au 24%, As 16%"}, {"frequency_cm-1": 243, "symmetry": "B2 (∥ b)", "relative_intensity": 0, "raman_active": true, "kinetic_energy": "S 67%, Au 21%"}, {"frequency_cm-1": 299, "symmetry": "A1 (∥ c)", "relative_intensity": 100, "raman_active": true, "kinetic_energy": "S 89%"}, {"frequency_cm-1": 300, "symmetry": "A2", "relative_intensity": null, "raman_active": true, "kinetic_energy": "S 90%"}, {"frequency_cm-1": 309, "symmetry": "B2 (∥ b)", "relative_intensity": 61, "raman_active": true, "kinetic_energy": "S 93%"}, {"frequency_cm-1": 312, "symmetry": "B1 (∥ a)", "relative_intensity": 0, "raman_active": true, "kinetic_energy": "S 94%"}, {"frequency_cm-1": 348, "symmetry": "A2", "relative_intensity": null, "raman_active": true, "kinetic_energy": "S 78%, As 22%", "motion": "stretches As–S"}, {"frequency_cm-1": 349, "symmetry": "A1 (∥ c)", "relative_intensity": 51, "raman_active": true, "kinetic_energy": "S 78%, As 22%", "motion": "stretches As–S"}, {"frequency_cm-1": 361, "symmetry": "B1 (∥ a)", "relative_intensity": 8, "raman_active": true, "kinetic_energy": "S 77%, As 23%", "motion": "stretches As–S"}, {"frequency_cm-1": 361, "symmetry": "B2 (∥ b)", "relative_intensity": 67, "raman_active": true, "kinetic_energy": "S 76%, As 24%", "motion": "stretches As–S"}]}, "ground_state": {"method": "r²SCAN+rVV10", "program": "dft", "energy_above_hull_meV_per_atom": 5, "magnetic_order": "none"}, "notes_on_the_results": {"notes": ["The Born charges, as means over directions and each element's atoms, are 0.24 for Au, 1.43 for As and −1.67 for S. A line's dipole needn't follow from the mean Born charges, since their principal values run from −0.01 to 0.59 for Au, from 0.24 to 3.00 for As and from −2.60 to −0.69 for S.", "The remaining notes are on the crystal's structure and ground state.", "At its size, the gap in r²SCAN+rVV10 is typically 20 to 40% too narrow, by our tests, and can be under half the real one."]}, "run_times": {"this_property": ["r²SCAN+rVV10 finite-difference Γ-point phonons with their ground state (12 atoms, 96 k-points): 15 min on 4 vCPUs (Intel Xeon Platinum 8124M).", "r²SCAN DFPT permittivity and Born charges with their ground state (12 atoms, 96 k-points, further k-points of its own for the field's response): 5.2 min on 4 vCPUs (Intel Xeon Platinum 8488C).", "Together these used 80 vCPU-minutes."]}}